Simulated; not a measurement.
{"material": "amorphous Al₀.₈Y₀.₂O₁.₅ on GaAs", "family": "amorphous insulators on silicon, germanium and other cubic channels", "design": {"channel": "GaAs", "host": "Al", "guest": "Y", "share": 0.2, "nitrogen": 0}, "what": "one periodic stack of amorphous Al₀.₈Y₀.₂O₁.₅ and GaAs(001), with two interfaces", "formula": "Al48Ga48Y12As40O102", "method": "A stack is periodic, with two abrupt interfaces on GaAs(001), and has no native oxide, interlayer, hydrogen or fixed charge. Both of the channel's faces end in Ga. The insulator has just enough extra anions to take the electrons of the faces' cut bonds. The insulator was melted and quenched between the faces by the learned potential PET-MAD, with every mass set to 25 u, under restraints that keep the channel whole, its back bonds free of anions, the anions apart and the film unpolarised. Then r²SCAN relaxed it for up to about eight steps at one k-point, with the channel's inner planes held, and lined up the two sides by the potentials at their atoms. The insulator's edges are medians over 6 cells of the glass alone, which PET-MAD quenched and r²SCAN relaxed. They are from PBE0 with 1/ε∞ of exact exchange, in one snapshot of PET-MAD's zero-point and 300 K vibrations. The channel's edges are HSE06's at r²SCAN's lattice, with the valence edge raised as spin–orbit coupling raises r²SCAN's. The code is our DFT code, but for the channel's lattice and spin–orbit shift and the glass's ε∞, which are VASP's.", "check_against_measurements": {"summary": "This method failed its check, against internal photoemission from one group on 12 channels and photoemission from seven groups on silicon. Between channels, a change in the insulator's conduction edge over the channel's valence edge was 0.68 eV off (root mean square), where 0.5 was allowed and predicting no change gives 0.70. A change of insulator was 0.69 eV off for electrons, against 0.64, and 0.87 for holes, against 0.92. Without silica, both were about twice as far off as predicting no change. Against internal photoemission, the conduction edges of insulators other than silica lay 0.5 eV too low on silicon, on average, and 0.5 eV too high on germanium. Barriers for holes were 0.7 eV too high on average, and Al₂O₃'s and HfO₂'s on silicon 0.9 to 2.3 eV too high. Nine of the alloy channels weren't compared, SiGe among them. The channel's gap, which the barrier for electrons subtracts, is unchecked, as are the density, the permittivity and the bonds.", "properties": {}}, "caveats": ["The potential feels no long-range field, and it sets where the ions near the interface end up, and so the interface's dipole. Melting eight pairs again in r²SCAN moved their mean barriers by up to 0.7 eV, and the standard errors leave that out.", "A stack has a gap if r²SCAN gives it over 0.3 eV at its one k-point. The others are averaged in, and the mean is unsound if they are the majority.", "By our own rule, a cell is partly crystallised if its cations' strongest Bragg peak is over half a perfect crystal's. Glassy ones have 0.15 to 0.4 of it, and some lie between.", "The hybrid's gaps of these glasses can miss those of real films by about 2 eV either way. Silica's is 9.9 eV against a measured 8.9 (Afanas'ev and Stesmans, 2000)."], "against_photoemission": "This very pair wasn't compared. In the check's Al₂O₃ on GaAs, the insulator's conduction edge over the channel's valence edge is 0.12 eV below one group's measured value, and the barrier for holes is 1.19 eV above what follows from that group's gap of the insulator. This design may miss by another amount.", "this_stack": {"electron_barrier_ev": 2.161, "hole_barrier_ev": 3.5, "r2scan_gap_at_one_k_point_ev": 1.82}, "mean_of_all_stacks": {"electron_barrier_ev": 2.102, "hole_barrier_ev": 3.559, "percent_with_a_gap": 100.0}, "partly_crystallised": false, "strongest_bragg_peak_of_the_cations": 0.185, "mean_atom_of_the_channel_faces": {"bonds_to_insulator_anions": 2.125, "bonds_to_insulator_cations": 0.125, "bonds_along_the_face": 0.0, "share_with_under_four_bonds": 0.0}, "largest_force_left_ev_angstrom": 0.075, "quench_ps": 13.8, "structure_from_learned_potential": {"lattice_angstrom": [[11.336, 0.0, 0.0], [0.0, 11.336, 0.0], [0.0, 0.0, 32.333]], "sites_fractional": [["Ga", 0.9821, 0.9655, 0.4403], ["Ga", 0.2656, 0.2839, 0.4358], ["Ga", 0.0491, 0.5309, 0.4446], ["Ga", 0.2355, 0.7486, 0.4437], ["Ga", 0.537, 0.0078, 0.4406], ["Ga", 0.736, 0.2316, 0.4358], ["Ga", 0.4665, 0.5127, 0.4442], ["Ga", 0.7878, 0.7619, 0.4357], ["As", 0.1294, 0.3892, 0.3934], ["As", 0.3828, 0.1255, 0.3994], ["As", 0.1273, 0.8751, 0.3953], ["As", 0.3672, 0.6365, 0.3945], ["As", 0.6191, 0.3868, 0.4011], ["As", 0.8815, 0.1217, 0.3962], ["As", 0.6375, 0.8722, 0.3935], ["As", 0.8952, 0.6191, 0.3965], ["Ga", 0.0014, 0.2523, 0.3516], ["Ga", 0.2548, 0.0051, 0.3527], ["Ga", 0.0041, 0.7504, 0.3506], ["Ga", 0.2542, 0.5073, 0.3491], ["Ga", 0.5018, 0.2539, 0.3534], ["Ga", 0.7545, 0.0027, 0.3501], ["Ga", 0.5026, 0.7531, 0.3511], ["Ga", 0.752, 0.5004, 0.3537], ["As", 0.125, 0.125, 0.3068], ["As", 0.375, 0.375, 0.3068], ["As", 0.125, 0.625, 0.3068], ["As", 0.375, 0.875, 0.3068], ["As", 0.625, 0.125, 0.3068], ["As", 0.875, 0.375, 0.3068], ["As", 0.625, 0.625, 0.3068], ["As", 0.875, 0.875, 0.3068], ["Ga", 0.0, 0.0, 0.263], ["Ga", 0.25, 0.25, 0.263], ["Ga", 0.0, 0.5, 0.263], ["Ga", 0.25, 0.75, 0.263], ["Ga", 0.5, 0.0, 0.263], ["Ga", 0.75, 0.25, 0.263], ["Ga", 0.5, 0.5, 0.263], ["Ga", 0.75, 0.75, 0.263], ["As", 0.125, 0.375, 0.2191], ["As", 0.375, 0.125, 0.2191], ["As", 0.125, 0.875, 0.2191], ["As", 0.375, 0.625, 0.2191], ["As", 0.625, 0.375, 0.2191], ["As", 0.875, 0.125, 0.2191], ["As", 0.625, 0.875, 0.2191], ["As", 0.875, 0.625, 0.2191], ["Ga", 0.0, 0.25, 0.1753], ["Ga", 0.25, 0.0, 0.1753], ["Ga", 0.0, 0.75, 0.1753], ["Ga", 0.25, 0.5, 0.1753], ["Ga", 0.5, 0.25, 0.1753], ["Ga", 0.75, 0.0, 0.1753], ["Ga", 0.5, 0.75, 0.1753], ["Ga", 0.75, 0.5, 0.1753], ["As", 0.125, 0.125, 0.1315], ["As", 0.375, 0.375, 0.1315], ["As", 0.125, 0.625, 0.1315], ["As", 0.375, 0.875, 0.1315], ["As", 0.625, 0.125, 0.1315], ["As", 0.875, 0.375, 0.1315], ["As", 0.625, 0.625, 0.1315], ["As", 0.875, 0.875, 0.1315], ["Ga", 0.9982, 0.0034, 0.0865], ["Ga", 0.2521, 0.2483, 0.0879], ["Ga", 0.001, 0.5025, 0.0891], ["Ga", 0.2518, 0.7487, 0.0886], ["Ga", 0.5048, 0.9974, 0.0879], ["Ga", 0.7482, 0.2507, 0.0854], ["Ga", 0.5117, 0.49, 0.0877], ["Ga", 0.7503, 0.7532, 0.0869], ["As", 0.128, 0.3771, 0.0455], ["As", 0.3771, 0.1212, 0.0432], ["As", 0.1259, 0.8714, 0.044], ["As", 0.3862, 0.6246, 0.0469], ["As", 0.6185, 0.3646, 0.0395], ["As", 0.8787, 0.1275, 0.0401], ["As", 0.6335, 0.8839, 0.0421], ["As", 0.8878, 0.6336, 0.0451], ["Ga", 0.9763, 0.2931, 0.0012], ["Ga", 0.2651, 0.9774, 0.0019], ["Ga", 0.0354, 0.7296, 0.9973], ["Ga", 0.2511, 0.5113, 0.007], ["Ga", 0.5113, 0.1792, 0.9876], ["Ga", 0.7694, 0.9984, 0.989], ["Ga", 0.4842, 0.7697, 0.0045], ["Ga", 0.7602, 0.4986, 0.0085], ["O", 0.5199, 0.8962, 0.4853], ["O", 0.5647, 0.9196, 0.8945], ["O", 0.2899, 0.3786, 0.7365], ["O", 0.8498, 0.6946, 0.7962], ["O", 0.679, 0.0099, 0.5528], ["O", 0.1505, 0.6331, 0.4719], ["Y", 0.4627, 0.6902, 0.7469], ["Al", 0.8296, 0.6089, 0.6574], ["Y", 0.9813, 0.2701, 0.5156], ["O", 0.9464, 0.0268, 0.715], ["O", 0.5312, 0.3361, 0.5297], ["Al", 0.9612, 0.1743, 0.8459], ["O", 0.5428, 0.7649, 0.9507], ["O", 0.8949, 0.6302, 0.7086], ["O", 0.7005, 0.5112, 0.5547], ["O", 0.6645, 0.119, 0.9725], ["O", 0.0225, 0.819, 0.6616], ["Y", 0.1609, 0.8496, 0.8874], ["Al", 0.4351, 0.4199, 0.7422], ["O", 0.7817, 0.7409, 0.6356], ["O", 0.8116, 0.1904, 0.8645], ["Al", 0.5682, 0.7416, 0.4927], ["O", 0.0821, 0.4552, 0.9126], ["O", 0.3106, 0.7372, 0.6136], ["O", 0.7052, 0.6715, 0.4749], ["Y", 0.9629, 0.8814, 0.8013], ["O", 0.4448, 0.8257, 0.5534], ["Al", 0.3072, 0.8835, 0.6976], ["O", 0.6302, 0.3496, 0.832], ["O", 0.4291, 0.1768, 0.626], ["Al", 0.1062, 0.3007, 0.9], ["O", 0.4633, 0.5116, 0.7864], ["O", 0.6261, 0.1287, 0.4632], ["O", 0.779, 0.1627, 0.7105], ["Y", 0.9808, 0.7614, 0.5945], ["O", 0.9401, 0.167, 0.6481], ["Y", 0.8687, 0.5096, 0.9205], ["O", 0.7774, 0.6962, 0.8933], ["O", 0.9049, 0.5308, 0.8534], ["Al", 0.7927, 0.6378, 0.8428], ["Al", 0.4626, 0.9107, 0.934], ["Al", 0.1958, 0.1044, 0.497], ["Al", 0.261, 0.221, 0.7402], ["O", 0.4505, 0.4581, 0.8828], ["O", 0.6629, 0.2881, 0.5966], ["O", 0.0666, 0.1322, 0.8856], ["O", 0.964, 0.0929, 0.8], ["Al", 0.339, 0.4277, 0.5954], ["O", 0.3648, 0.3877, 0.4672], ["Al", 0.6419, 0.2042, 0.7333], ["Y", 0.3236, 0.5708, 0.8376], ["Al", 0.0196, 0.4609, 0.8242], ["O", 0.3608, 0.7285, 0.8042], ["O", 0.3404, 0.0647, 0.494], ["Al", 0.8215, 0.0332, 0.5761], ["Al", 0.28, 0.1441, 0.5836], ["O", 0.7497, 0.477, 0.6616], ["O", 0.9604, 0.5838, 0.63], ["O", 0.171, 0.8785, 0.8226], ["O", 0.1435, 0.6137, 0.9796], ["Y", 0.1047, 0.4359, 0.7217], ["O", 0.9663, 0.8788, 0.8721], ["O", 0.4864, 0.4157, 0.6126], ["O", 0.2299, 0.6664, 0.8928], ["O", 0.0436, 0.246, 0.9511], ["O", 0.9659, 0.4747, 0.7705], ["O", 0.6078, 0.293, 0.6823], ["Al", 0.8381, 0.0597, 0.6757], ["O", 0.0158, 0.7816, 0.9437], ["Y", 0.2678, 0.6883, 0.5428], ["O", 0.656, 0.7557, 0.5407], ["O", 0.5705, 0.8715, 0.6163], ["O", 0.122, 0.2376, 0.7153], ["Al", 0.6921, 0.7322, 0.9386], ["Al", 0.2681, 0.6454, 0.6558], ["O", 0.1339, 0.8315, 0.559], ["Al", 0.6161, 0.4536, 0.7909], ["O", 0.1419, 0.6078, 0.6901], ["O", 0.7923, 0.9961, 0.627], ["Y", 0.6758, 0.2191, 0.9157], ["O", 0.2078, 0.1602, 0.6344], ["O", 0.985, 0.4013, 0.5733], ["O", 0.8961, 0.6502, 0.5416], ["O", 0.2709, 0.2581, 0.909], ["O", 0.5031, 0.2938, 0.9455], ["O", 0.8714, 0.4014, 0.9796], ["O", 0.3114, 0.1574, 0.7849], ["O", 0.3054, 0.2942, 0.5642], ["Al", 0.6898, 0.2061, 0.8291], ["O", 0.1104, 0.5889, 0.5705], ["Al", 0.8555, 0.0976, 0.7587], ["Al", 0.386, 0.3701, 0.9227], ["Al", 0.3822, 0.3727, 0.521], ["O", 0.8106, 0.2643, 0.4862], ["O", 0.3839, 0.9483, 0.6564], ["Al", 0.5968, 0.8793, 0.5627], ["O", 0.05, 0.3729, 0.6537], ["O", 0.6021, 0.7979, 0.7496], ["O", 0.9167, 0.0166, 0.9471], ["O", 0.9334, 0.9384, 0.5629], ["O", 0.7735, 0.8588, 0.9538], ["O", 0.1654, 0.5029, 0.8165], ["Al", 0.9036, 0.8719, 0.9223], ["Al", 0.0282, 0.7092, 0.7004], ["O", 0.7062, 0.4109, 0.908], ["O", 0.8721, 0.8722, 0.463], ["O", 0.2437, 0.4996, 0.63], ["O", 0.7433, 0.1986, 0.7801], ["Al", 0.5422, 0.2759, 0.6335], ["O", 0.2884, 0.8214, 0.4915], ["Al", 0.6421, 0.4439, 0.6999], ["O", 0.3481, 0.0021, 0.575], ["O", 0.3508, 0.9132, 0.7481], ["Al", 0.0721, 0.9617, 0.5418], ["O", 0.7363, 0.6016, 0.9644], ["O", 0.7149, 0.5014, 0.7497], ["Al", 0.3129, 0.8743, 0.8004], ["O", 0.3652, 0.8662, 0.977], ["O", 0.5023, 0.5157, 0.7054], ["Al", 0.3806, 0.9292, 0.516], ["O", 0.3352, 0.7303, 0.6955], ["O", 0.4329, 0.9734, 0.8126], ["Y", 0.6699, 0.1927, 0.5262], ["Al", 0.6042, 0.4565, 0.871], ["Al", 0.0424, 0.0968, 0.9377], ["O", 0.8535, 0.1816, 0.5629], ["O", 0.5784, 0.1385, 0.8601], ["Al", 0.0529, 0.9264, 0.7019], ["Al", 0.7481, 0.6362, 0.5287], ["Al", 0.0827, 0.2164, 0.6624], ["O", 0.4336, 0.0718, 0.9498], ["O", 0.1595, 0.2427, 0.479], ["O", 0.4728, 0.6238, 0.4859], ["O", 0.3685, 0.1447, 0.7109], ["O", 0.7921, 0.9592, 0.7752], ["O", 0.028, 0.3182, 0.849], ["Al", 0.1827, 0.5623, 0.9291], ["O", 0.0693, 0.012, 0.4882], ["O", 0.5613, 0.3328, 0.7543], ["Al", 0.4914, 0.0076, 0.86], ["O", 0.3404, 0.9766, 0.89], ["O", 0.0472, 0.813, 0.7409], ["O", 0.9968, 0.4559, 0.493], ["Al", 0.5949, 0.4168, 0.5712], ["O", 0.724, 0.9377, 0.6933], ["Al", 0.6673, 0.9322, 0.7439], ["Al", 0.0782, 0.4879, 0.6153], ["Al", 0.3034, 0.1034, 0.9207], ["Y", 0.8532, 0.3194, 0.6185], ["Al", 0.4156, 0.0587, 0.7625], ["Al", 0.8517, 0.5796, 0.7583], ["Al", 0.4002, 0.8751, 0.6074], ["Al", 0.3372, 0.0978, 0.6613], ["O", 0.1893, 0.9808, 0.692], ["O", 0.1851, 0.0371, 0.9513], ["O", 0.1475, 0.1051, 0.551], ["O", 0.6546, 0.5647, 0.8341], ["O", 0.3014, 0.4733, 0.9518], ["O", 0.3525, 0.5052, 0.5487], ["Al", 0.7038, 0.872, 0.6453], ["O", 0.5694, 0.0658, 0.747], ["Al", 0.9948, 0.5332, 0.5396]]}, "structure_after_r2scan": {"lattice_angstrom": [[11.336, 0.0, 0.0], [0.0, 11.336, 0.0], [0.0, 0.0, 32.333]], "sites_fractional": [["Ga", 0.97, 0.9609, 0.4381], ["Ga", 0.2547, 0.2765, 0.434], ["Ga", 0.0405, 0.524, 0.4434], ["Ga", 0.2262, 0.7434, 0.4418], ["Ga", 0.5253, 0.0031, 0.4393], ["Ga", 0.7262, 0.2274, 0.4344], ["Ga", 0.4557, 0.5071, 0.4434], ["Ga", 0.7745, 0.7569, 0.4348], ["As", 0.1236, 0.3863, 0.3917], ["As", 0.3758, 0.1225, 0.3985], ["As", 0.1206, 0.8735, 0.3943], ["As", 0.3625, 0.6346, 0.3934], ["As", 0.6126, 0.3847, 0.4007], ["As", 0.8756, 0.1206, 0.3955], ["As", 0.6309, 0.8707, 0.3925], ["As", 0.8884, 0.6166, 0.3964], ["Ga", 0.9983, 0.2494, 0.3511], ["Ga", 0.2508, 0.0017, 0.3521], ["Ga", 0.9998, 0.7469, 0.3504], ["Ga", 0.2515, 0.5044, 0.3486], ["Ga", 0.4987, 0.2514, 0.3532], ["Ga", 0.7514, 1.0, 0.3497], ["Ga", 0.4996, 0.75, 0.3505], ["Ga", 0.7487, 0.4979, 0.3537], ["As", 0.125, 0.125, 0.3068], ["As", 0.375, 0.375, 0.3068], ["As", 0.125, 0.625, 0.3068], ["As", 0.375, 0.875, 0.3068], ["As", 0.625, 0.125, 0.3068], ["As", 0.875, 0.375, 0.3068], ["As", 0.625, 0.625, 0.3068], ["As", 0.875, 0.875, 0.3068], ["Ga", 0.0, 0.0, 0.263], ["Ga", 0.25, 0.25, 0.263], ["Ga", 0.0, 0.5, 0.263], ["Ga", 0.25, 0.75, 0.263], ["Ga", 0.5, 0.0, 0.263], ["Ga", 0.75, 0.25, 0.263], ["Ga", 0.5, 0.5, 0.263], ["Ga", 0.75, 0.75, 0.263], ["As", 0.125, 0.375, 0.2191], ["As", 0.375, 0.125, 0.2191], ["As", 0.125, 0.875, 0.2191], ["As", 0.375, 0.625, 0.2191], ["As", 0.625, 0.375, 0.2191], ["As", 0.875, 0.125, 0.2191], ["As", 0.625, 0.875, 0.2191], ["As", 0.875, 0.625, 0.2191], ["Ga", 0.0, 0.25, 0.1753], ["Ga", 0.25, 0.0, 0.1753], ["Ga", 0.0, 0.75, 0.1753], ["Ga", 0.25, 0.5, 0.1753], ["Ga", 0.5, 0.25, 0.1753], ["Ga", 0.75, 0.0, 0.1753], ["Ga", 0.5, 0.75, 0.1753], ["Ga", 0.75, 0.5, 0.1753], ["As", 0.125, 0.125, 0.1315], ["As", 0.375, 0.375, 0.1315], ["As", 0.125, 0.625, 0.1315], ["As", 0.375, 0.875, 0.1315], ["As", 0.625, 0.125, 0.1315], ["As", 0.875, 0.375, 0.1315], ["As", 0.625, 0.625, 0.1315], ["As", 0.875, 0.875, 0.1315], ["Ga", 0.9956, 0.0041, 0.0862], ["Ga", 0.2505, 0.2492, 0.0875], ["Ga", 0.0008, 0.5021, 0.0888], ["Ga", 0.2491, 0.7491, 0.0886], ["Ga", 0.5041, 0.9981, 0.0876], ["Ga", 0.7456, 0.2516, 0.0852], ["Ga", 0.5105, 0.4889, 0.0876], ["Ga", 0.7514, 0.7512, 0.0873], ["As", 0.1219, 0.3727, 0.0443], ["As", 0.3698, 0.1146, 0.0422], ["As", 0.1169, 0.8655, 0.0438], ["As", 0.3766, 0.617, 0.047], ["As", 0.6115, 0.3602, 0.039], ["As", 0.8709, 0.1237, 0.0393], ["As", 0.6309, 0.8792, 0.0423], ["As", 0.8836, 0.6302, 0.0444], ["Ga", 0.9668, 0.289, 0.0005], ["Ga", 0.2538, 0.9705, 0.0016], ["Ga", 0.0266, 0.7257, 0.9953], ["Ga", 0.2404, 0.5081, 0.0048], ["Ga", 0.4931, 0.1611, 0.9838], ["Ga", 0.7592, 0.99, 0.9874], ["Ga", 0.4775, 0.7627, 0.0079], ["Ga", 0.7546, 0.4931, 0.0091], ["O", 0.5044, 0.8908, 0.483], ["O", 0.5072, 0.8824, 0.8882], ["O", 0.2687, 0.3637, 0.7335], ["O", 0.8259, 0.677, 0.7934], ["O", 0.6616, 0.0022, 0.551], ["O", 0.1438, 0.6254, 0.4695], ["Y", 0.4422, 0.6696, 0.7427], ["Al", 0.8056, 0.5954, 0.6547], ["Y", 0.9679, 0.2609, 0.5138], ["O", 0.9252, 0.0124, 0.7133], ["O", 0.5143, 0.3269, 0.5275], ["Al", 0.9399, 0.1588, 0.8453], ["O", 0.5388, 0.7585, 0.9543], ["O", 0.8709, 0.6136, 0.706], ["O", 0.6796, 0.5029, 0.5525], ["O", 0.6469, 0.1028, 0.9693], ["O", 0.9982, 0.804, 0.6587], ["Y", 0.1436, 0.8439, 0.8824], ["Al", 0.4141, 0.4015, 0.7402], ["O", 0.7576, 0.7278, 0.6334], ["O", 0.7886, 0.1718, 0.8628], ["Al", 0.5511, 0.7369, 0.4913], ["O", 0.0673, 0.4467, 0.9098], ["O", 0.2913, 0.7247, 0.6102], ["O", 0.6872, 0.6654, 0.4724], ["Y", 0.9397, 0.865, 0.7987], ["O", 0.4301, 0.8163, 0.5507], ["Al", 0.2842, 0.8673, 0.6934], ["O", 0.6038, 0.3268, 0.8314], ["O", 0.4059, 0.1642, 0.6226], ["Al", 0.0873, 0.291, 0.8984], ["O", 0.4426, 0.493, 0.7842], ["O", 0.6168, 0.1232, 0.4607], ["O", 0.7577, 0.1489, 0.7093], ["Y", 0.9605, 0.7504, 0.5914], ["O", 0.9178, 0.1553, 0.6464], ["Y", 0.8497, 0.4962, 0.9186], ["O", 0.7513, 0.6744, 0.8905], ["O", 0.8858, 0.5166, 0.851], ["Al", 0.7705, 0.6192, 0.8401], ["Al", 0.4569, 0.8918, 0.9373], ["Al", 0.1815, 0.0966, 0.495], ["Al", 0.2391, 0.2065, 0.7376], ["O", 0.4302, 0.4455, 0.8804], ["O", 0.6428, 0.2775, 0.5944], ["O", 0.0451, 0.1207, 0.8855], ["O", 0.9406, 0.0786, 0.7988], ["Al", 0.3187, 0.4166, 0.5927], ["O", 0.3529, 0.3813, 0.4647], ["Al", 0.619, 0.1865, 0.7316], ["Y", 0.3008, 0.5556, 0.8343], ["Al", 0.998, 0.4454, 0.8216], ["O", 0.3347, 0.7085, 0.798], ["O", 0.3266, 0.0592, 0.4919], ["Al", 0.8042, 0.0244, 0.5746], ["Al", 0.2637, 0.1345, 0.5814], ["O", 0.7262, 0.4629, 0.6586], ["O", 0.9356, 0.5709, 0.6269], ["O", 0.1468, 0.8589, 0.8173], ["O", 0.1319, 0.6086, 0.9774], ["Y", 0.0847, 0.4226, 0.7207], ["O", 0.947, 0.8706, 0.8697], ["O", 0.4656, 0.4031, 0.6104], ["O", 0.2103, 0.6567, 0.8888], ["O", 0.0274, 0.2405, 0.9498], ["O", 0.9422, 0.4573, 0.768], ["O", 0.5858, 0.2765, 0.6799], ["Al", 0.8171, 0.0471, 0.6741], ["O", 0.0062, 0.7811, 0.9421], ["Y", 0.2481, 0.6785, 0.5394], ["O", 0.6415, 0.7495, 0.5386], ["O", 0.5509, 0.8625, 0.6144], ["O", 0.1, 0.2248, 0.7129], ["Al", 0.6823, 0.7189, 0.9376], ["Al", 0.2454, 0.6322, 0.6521], ["O", 0.1132, 0.8201, 0.5559], ["Al", 0.5941, 0.4308, 0.7892], ["O", 0.1179, 0.593, 0.6861], ["O", 0.7732, 0.9834, 0.6251], ["Y", 0.6545, 0.2057, 0.9132], ["O", 0.1859, 0.1476, 0.6317], ["O", 0.966, 0.3903, 0.5707], ["O", 0.8774, 0.6392, 0.5381], ["O", 0.2512, 0.2512, 0.9078], ["O", 0.4818, 0.2783, 0.9432], ["O", 0.8623, 0.3967, 0.9792], ["O", 0.2909, 0.1427, 0.7818], ["O", 0.2874, 0.2836, 0.561], ["Al", 0.6632, 0.1822, 0.8281], ["O", 0.0899, 0.5796, 0.569], ["Al", 0.8323, 0.0821, 0.7575], ["Al", 0.3668, 0.3603, 0.9211], ["Al", 0.3656, 0.3638, 0.5186], ["O", 0.7975, 0.2597, 0.485], ["O", 0.3612, 0.9351, 0.6529], ["Al", 0.5805, 0.8713, 0.5612], ["O", 0.0285, 0.36, 0.651], ["O", 0.5803, 0.7792, 0.7441], ["O", 0.902, 0.0104, 0.9478], ["O", 0.9162, 0.9304, 0.561], ["O", 0.758, 0.852, 0.9485], ["O", 0.1433, 0.486, 0.8115], ["Al", 0.8925, 0.8692, 0.921], ["Al", 0.0035, 0.6934, 0.6972], ["O", 0.687, 0.397, 0.9063], ["O", 0.8612, 0.8673, 0.4609], ["O", 0.2223, 0.4865, 0.6272], ["O", 0.7165, 0.1782, 0.779], ["Al", 0.5207, 0.2626, 0.6309], ["O", 0.2726, 0.8166, 0.4899], ["Al", 0.621, 0.427, 0.6973], ["O", 0.33, 0.9909, 0.5714], ["O", 0.3263, 0.8986, 0.7436], ["Al", 0.0546, 0.9525, 0.5395], ["O", 0.7305, 0.593, 0.9641], ["O", 0.6928, 0.4799, 0.7473], ["Al", 0.2892, 0.8553, 0.7952], ["O", 0.3569, 0.8565, 0.9795], ["O", 0.4807, 0.4965, 0.703], ["Al", 0.3646, 0.9234, 0.5145], ["O", 0.3135, 0.7141, 0.6918], ["O", 0.4086, 0.9534, 0.8081], ["Y", 0.6554, 0.1855, 0.5242], ["Al", 0.5838, 0.4397, 0.8691], ["Al", 0.0284, 0.0902, 0.9385], ["O", 0.8366, 0.1724, 0.5611], ["O", 0.5553, 0.111, 0.8596], ["Al", 0.0295, 0.9105, 0.6992], ["Al", 0.7289, 0.6269, 0.5263], ["Al", 0.0611, 0.2041, 0.6601], ["O", 0.4179, 0.0527, 0.9448], ["O", 0.1457, 0.2341, 0.476], ["O", 0.4561, 0.6182, 0.485], ["O", 0.3452, 0.1305, 0.7077], ["O", 0.7694, 0.9419, 0.7725], ["O", 0.0056, 0.3043, 0.8478], ["Al", 0.167, 0.5547, 0.9267], ["O", 0.0546, 0.0052, 0.4862], ["O", 0.538, 0.3125, 0.7526], ["Al", 0.4487, 0.9918, 0.8576], ["O", 0.2964, 0.9902, 0.8801], ["O", 0.023, 0.7964, 0.7378], ["O", 0.9872, 0.4464, 0.4909], ["Al", 0.5755, 0.4073, 0.5695], ["O", 0.7033, 0.9261, 0.6912], ["Al", 0.6442, 0.9151, 0.7414], ["Al", 0.0565, 0.4771, 0.6137], ["Al", 0.2837, 0.0962, 0.9183], ["Y", 0.8342, 0.3085, 0.6163], ["Al", 0.392, 0.0417, 0.7594], ["Al", 0.8279, 0.5615, 0.7557], ["Al", 0.381, 0.8625, 0.6043], ["Al", 0.3141, 0.084, 0.6584], ["O", 0.1655, 0.9633, 0.6877], ["O", 0.1719, 0.0338, 0.9526], ["O", 0.1312, 0.0961, 0.5487], ["O", 0.636, 0.5415, 0.8307], ["O", 0.2867, 0.4669, 0.9498], ["O", 0.3333, 0.4953, 0.5464], ["Al", 0.6836, 0.8601, 0.6436], ["O", 0.5454, 0.0474, 0.7434], ["Al", 0.9763, 0.5223, 0.5376]]}, "definitions": "The barrier for holes is the channel's valence edge less the insulator's, and that for electrons is the insulator's conduction edge less the channel's. By our own rule, the glass's valence edge passes over one filled level for every 20 anions, which in oxides usually puts it 0.2 to 0.7 eV under the highest, and with nitrogen can put it further. Its conduction edge passes over up to as many empty levels that are spread over fewer than ten atoms.", "run_times": ["r²SCAN and HSE06 on the channel's crystal in our DFT code (8 atoms): 46 s on 16 vCPUs (Intel Xeon).", "melt, quench and vibrations of the glass with PET-MAD, 6 runs (115 atoms): 1,023 to 2,769 s each on 4 vCPUs (AMD EPYC, Intel Xeon).", "r²SCAN relaxation of the glass in our DFT code, 6 runs (115 atoms): 111 to 410 s each on 16 vCPUs (AMD EPYC, Intel Xeon).", "levels of the glass in our DFT code, once with HSE06 and twice with dielectric-dependent PBE0, 6 runs (115 atoms): 162 to 197 s each on 16 vCPUs (AMD EPYC).", "melt and quench of the insulator on the channel with PET-MAD, 10 runs (250 atoms): 612 to 1,715 s each on 16 vCPUs (AMD EPYC, Intel Xeon).", "r²SCAN relaxation of the stack in our DFT code, 10 runs (250 atoms): 239 to 473 s each on 16 vCPUs (AMD EPYC, Intel Xeon)."]}